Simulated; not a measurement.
{"formula": "CuAl2O4", "space_group": "Fd-3m", "property": "relaxed structure and ground state", "method": {"name": "revPBE", "program": "dft", "in_general": "The crystal is relaxed with density functional theory in a plane-wave PAW code, using revPBE, a GGA functional, with spin. DFT starts from a learned potential's guess (PET-MAD or PET-OMat) where that lies near the starting structure, and from the starting structure too where the guess goes far. A few collinear magnetic orders are tried wherever a moment survives, and the relaxation keeps the starting symmetry unless such an order lowers it. All this is at 0 K, for perfectly ordered crystals, without zero-point energy, spin–orbit coupling, a Hubbard U or long-range dispersion forces.", "caveats": ["The ground state's runs didn't search the filling of the open d or f shell, so a state of lower energy, perhaps with a gap, may have been missed.", "It is calculated as a normal spinel, with all the Cu on the tetrahedral sites. Real samples are partly inverted."]}, "structure": {"origin_choice": 2, "cell": {"a": 8.219}, "sites": [["Cu", "8a", 0.125, 0.125, 0.125], ["Al", "16d", 0.5, 0.5, 0.5], ["O", "32e", 0.2648, 0.2648, 0.2648]], "relaxed_in": "revPBE", "starting_structure": "a calculated one from the Materials Project", "before_relaxation": {"space_group": "Fd-3m", "origin_choice": 2, "cell": {"a": 8.062}, "sites": [["Cu", "8a", 0.125, 0.125, 0.125], ["Al", "16d", 0.5, 0.5, 0.5], ["O", "32e", 0.2645, 0.2645, 0.2645]]}}, "values": {"volume_Å3_per_atom": 9.91, "density_g_per_cm3": 4.34, "formation_energy_eV_per_atom": -2.074, "band_gap_eV": 0.0, "magnetic_order": "ferromagnetic", "net_spin_moment_μB_per_formula_unit": 1.0, "largest_atomic_spin_moment_μB": 0.62}, "notes_on_the_results": {"notes": ["Relaxed CuAl₂O₄: space group Fd-3m, 14 atoms in the primitive cell, 9.91 Å³ per atom, 4.34 g/cm³", "Neighbours: Cu has 4 O at 1.99 Å [CuO₄ tetrahedron]. Al has 6 O at 1.94 Å [AlO₆ octahedron, angles 83 to 97°]. O has 3 Al at 1.94 Å and 1 Cu at 1.99 Å. The shortest Al–Al distance is 2.91 Å, Cu–Al 3.41 Å and Cu–Cu 3.56 Å.", "Formation energy: −2.074 eV per atom, from fcc Cu (space group Fm-3m), fcc Al (space group Fm-3m) and O₂ molecules.", "Magnetism: ferromagnetic, with a net moment of 1.00 μB per formula unit (μ₀M = 0.168 T). The moments within atomic spheres, whose radii are about 0.4 of each atom's shortest bond and so grow with it, are Cu 0.62, O 0.08 μB.", "This is the lowest state found from 15 collinear starts. On the structure relaxed from parallel spins, rougher runs with fewer k-points give the states these energies in meV per Cu, by the share of Cu–Cu pairs that are opposed: parallel, 0; all at 3.56 Å and all at 6.81 Å, +16.1; 1/4 at 3.56 Å and 7/12 at 6.81 Å, +30; 1/4 at 3.56 Å and 3/4 at 6.81 Å, +33. With the full k-points, and relaxed only where that promised a gain, the best other state lies 18.9 meV per Cu higher. The list leaves out further states, from +41 up.", "Band gap (revPBE): none, so it is a metal. The density of states at the Fermi level, averaged over about 0.1 eV, is 0.77 per eV per atom. Its spin polarisation is 100%, in favour of the minority spin. It is a half-metal: the majority spin has a gap of 3.45 eV, with the Fermi level 0.25 eV above the gap's lower edge."]}, "run_times": {"this_calculation": ["revPBE single point, 18 runs: from 4 s (14 atoms, 5×5×5 k-mesh, spin-polarised, light settings) to 40 s (14 atoms, 9×9×9 k-mesh, spin-polarised) on 4 vCPUs, summing to 2.9 min.", "revPBE single point (56 atoms, 32 k-points, spin-polarised, light settings): 9 s on 16 vCPUs (AMD EPYC).", "revPBE relaxation (14 atoms, 7×7×7 k-mesh, spin-polarised, 5 steps): 9 s on 16 vCPUs (AMD EPYC).", "revPBE single point with band energies (14 atoms, 9×9×9 k-mesh, bands at 72 k-points, spin-polarised): 17 s on 16 vCPUs (AMD EPYC).", "revPBE single point with band energies (14 atoms, 9×9×9 k-mesh, bands at 9 k-points, spin-polarised): 28 s on 4 vCPUs (Intel Xeon).", "Together these used 23 vCPU-minutes."]}}